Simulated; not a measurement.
{"formula": "SrFe2(SeO3)4", "space_group": "P2/m", "property": "dielectric response", "method": {"name": "r²SCAN+U (U = 2.5 eV on Fe) finite displacements for the vibrations and the Born charges, by forces and Berry phases, and HSE06 perturbation theory for the electronic permittivity, at 0 K, in its magnetic order and averaged over that order's domains", "program": "dft", "known_error": "In our tests of this method on magnetic insulators in which HSE06 gave a value, most of them with a U, the electronic permittivity was typically 5% from the measured one (12 crystals, whose mean errors reached 10%), and the static one typically 7% (15, many measured at room temperature, whose mean errors reached 21%)."}, "notes": ["Perturbation theory here doesn't take r²SCAN with spin, so the electronic permittivity is HSE06's, on the same structure.", "The indices and the reflectance, at normal incidence, hold well below the gap and above the vibrations, and the polarisability is by Clausius and Mossotti's relation. A single permittivity is a mean over directions, and the single index and the reflectance follow from the mean electronic permittivity. The principal indices are listed lowest first, and the birefringence is their spread.", "Tensors have x along a and y in the plane of a and b, and a Born tensor is that of the atom at its site's listed position, with a row for each direction of the field. An element's sites are numbered in the structure's order.", "The listed frequencies are harmonic, at Γ and transverse, with each degenerate set given once. Stability away from Γ wasn't calculated.", "The remaining notes are on the crystal's structure and ground state.", "In our tests on oxides, the gap in r²SCAN with a U missed measured ones by 0.5 eV on average, and was about as often too wide as too narrow.", "r²SCAN+U can choose the wrong magnetic order, or give one to a crystal that really has none."], "values": {"static_permittivity": 10.6, "electronic_permittivity": 3.59, "ionic_permittivity": 7.06, "refractive_index": 1.89, "principal_refractive_indices": [1.846, 1.866, 1.97], "birefringence": 0.124, "reflectance_below_the_gap": 0.096, "electronic_polarisability_Å3_per_formula_unit": 30.5, "static_permittivity_tensor": [[9.17, 0, 0.08], [0, 13.2, 0], [0.08, 0, 9.57]], "electronic_permittivity_tensor": [[3.44, 0, -0.04], [0, 3.88, 0], [-0.04, 0, 3.44]], "born_charges_e": [{"site": "Sr", "mean": 2.65, "tensor": [[2.92, 0, 0.11], [0, 2.17, 0], [-0.12, 0, 2.85]]}, {"site": "Fe1", "mean": 4.11, "tensor": [[4.32, 0, -0.74], [0, 4.58, 0], [1.19, 0, 3.44]]}, {"site": "Fe2", "mean": 4.25, "tensor": [[3.41, 0, -1.17], [0, 5.0, 0], [0.51, 0, 4.35]]}, {"site": "Se1", "mean": 2.95, "tensor": [[1.77, 0, 1.33], [0, 3.4, 0], [0.25, 0, 3.69]]}, {"site": "Se2", "mean": 3.1, "tensor": [[3.65, 0, -0.41], [0, 3.96, 0], [-1.37, 0, 1.7]]}, {"site": "O1", "mean": -2.0, "tensor": [[-2.47, 0, -1.07], [0, -1.13, 0], [-1.77, 0, -2.41]]}, {"site": "O2", "mean": -2.01, "tensor": [[-2.47, 0, 1.86], [0, -1.21, 0], [1.22, 0, -2.36]]}, {"site": "O3", "mean": -1.93, "tensor": [[-1.58, -0.95, -0.12], [-1.16, -2.87, -0.31], [0.3, 0.34, -1.34]]}, {"site": "O4", "mean": -1.84, "tensor": [[-1.32, -0.54, -0.28], [0, -2.57, -0.99], [0.15, -0.8, -1.63]]}], "infrared_active_frequencies_cm-1": [78, 90, 91, 104, 142, 153, 155, 161, 168, 178, 234, 245, 250, 255, 258, 283, 319, 331, 348, 363, 404, 428, 508, 535, 634, 652, 711, 717, 825, 843], "permittivity_that_each_adds": [0.08, 0.19, 0.29, 0.21, 0.2, 0.04, 0.01, 0.41, 0.27, 0.48, 0.5, 0.35, 0.0, 0.12, 1.77, 0.05, 0.15, 0.1, 0.15, 0.18, 0.02, 0.07, 0.16, 0.18, 0.48, 0.05, 0.24, 0.19, 0.04, 0.06], "other_optical_frequencies_cm-1": [73, 94, 110, 146, 149, 152, 190, 216, 246, 262, 278, 296, 343, 371, 378, 387, 503, 541, 640, 650, 727, 783, 838, 879], "highest_polar_longitudinal_frequency_cm-1": 886}, "structure": {"cell": {"a": 7.109, "b": 5.403, "c": 7.184, "beta": 91.5}, "sites": [["Sr", "1a", 0, 0, 0], ["Fe", "1c", 0, 0, 0.5], ["Fe", "1e", 0.5, 0.5, 0], ["Se", "2m", 0.4114, 0, 0.7789], ["Se", "2n", 0.2066, 0.5, 0.3909], ["O", "2m", 0.269, 0, 0.5873], ["O", "2n", 0.3942, 0.5, 0.254], ["O", "4o", 0.0727, 0.2567, 0.3063], ["O", "4o", 0.3173, 0.234, 0.9103]], "relaxed_in": "r²SCAN+U (U = 2.5 eV on Fe)", "starting_structure": "a calculated one from the Materials Project"}, "ground_state": {"method": "r²SCAN+U", "program": "dft", "energy_above_hull_meV_per_atom": 5, "magnetic_order": "antiferromagnetic"}, "notes_on_the_results": {"notes": ["Of the 7.06 that the ions add to the mean permittivity, 1.77 comes from the vibration at 258 cm⁻¹ (kinetic energy 52% Fe and 47% O). The lowest vibration that adds 0.1 or more is at 90 cm⁻¹ (62% Sr, 13% Se, 13% Fe and 12% O), and adds 0.19. The polar vibrations' mean frequency, weighted by what each adds and taken over inverse squares, is 195 cm⁻¹. That leaves out those under 90 cm⁻¹, which together add only 0.08.", "The lowest optical vibration's kinetic energy is 56% O and 44% Se, and the highest one's 88% O and 12% Se.", "The structure's symmetry forbids piezoelectricity.", "For comparison, the crystal was relaxed again and calculated wholly in PBEsol, with a U of 3.5 eV on Fe. Its volume there is 1.1% smaller. Its gap on the k-mesh is then 2.03 eV. That gives a mean electronic permittivity of 4.35 and a static one of 12.7, with the lowest vibration at 58 cm⁻¹. That relaxation, and any run in PBEsol with phonons or Berry phases, count in this record's times, but not in its values."]}, "run_times": {"this_property": ["r²SCAN+U finite-difference Γ-point phonons with their ground state (38 atoms, 30 k-points, spin-polarised): 1.8 h on 16 vCPUs (Intel Xeon).", "r²SCAN+U single point with Berry-phase polarisation, 58 runs (38 atoms, 4×4×4 k-mesh, spin-polarised): 75 s to 4.5 min each on 16 vCPUs (Intel Xeon), summing to 2.4 h.", "HSE06 single point (38 atoms, 8 k-points, spin-polarised): 1.7 min on 16 vCPUs (Intel Xeon).", "HSE06 DFPT permittivity and Born charges with their ground state (38 atoms, 8 k-points, further k-points of its own for the field's response, spin-polarised): 15 min on 32 vCPUs (Intel Xeon).", "PBEsol+U single point, 2 runs (38 atoms, spin-polarised): 20 s (24 k-points) and 53 s (80 k-points) on 16 vCPUs (AMD EPYC).", "PBEsol+U relaxation (38 atoms, 24 k-points, spin-polarised, 6 steps): 38 s on 16 vCPUs (AMD EPYC).", "PBEsol+U single point with band energies, 3 runs (38 atoms, 80 k-points, spin-polarised): from 76 s (bands at 30 k-points) to 2.0 min (bands at 94 k-points) on 16 vCPUs, summing to 4.8 min.", "PBEsol+U DFPT Γ-point phonons, permittivity and Born charges with their ground state (38 atoms, 30 k-points, further k-points of its own for the field's response, spin-polarised): 20 min on 16 vCPUs (Intel Xeon).", "Together these used 82 vCPU-hours."]}}